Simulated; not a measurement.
{"formula": "Mg2Ta2Ir3", "space_group": "R-3m", "property": "optical response and colour of a metal", "method": {"name": "r²SCAN", "program": "dft", "known_error": "In our tests on 21 metals, its reflectance near 633 nm missed the measured one by 4 percentage points in the median, but by 19 to 28 in copper, TiN and AuAl₂, and in an earlier test by 38 in VN."}, "notes": ["The spectrum is that of independent particles, without local fields or spin–orbit coupling. The free electrons' damping isn't calculated, but taken as 0.1 eV. The transitions between bands are smeared by 0.1 eV, and their lifetimes, which would smooth peaks and dips, are left out.", "A reflectance is a flat surface's at normal incidence, and the colour is that of its mirror reflection in daylight. They and ε are means over polarisations. The film is free-standing and has that mean ε, and the sunlight is AM1.5G. The sphere is far smaller than the wavelength, and a value for a range is a mean over photon energy. The dip is the lowest clear local minimum from 390 to 750 nm, and its place is only rough.", "The lowest plasmon is taken as the first energy at which ε₁ rises through zero with an ε₂ under 2, or under 5 if that zero is sharp. The strongest peak of energy loss can lie far higher. Over 8 eV ε₁ often grazes zero, so the plasmon can be many eV wide, and another zero could have counted. Its energy hasn't been tested against measurement."], "structure": {"cell": {"a": 4.435, "c": 21.696}, "sites": [["Mg", "6c", 0, 0, 0.1323], ["Ta", "6c", 0, 0, 0.3829], ["Ir", "3a", 0, 0, 0], ["Ir", "6c", 0, 0, 0.2616]], "relaxed_in": "r²SCAN", "starting_structure": "a calculated one from the Alexandria database"}, "values": {"unscreened_plasma_energy_of_free_electrons_eV": 3.66, "least_unscreened_plasma_energy_over_polarisations_eV": 3.15, "polarisation_of_plasmon_and_onset": "across c", "lowest_plasmon_eV": 16.71, "interband_onset_eV": null, "reflectance_percent": {"450 nm": 43, "550 nm": 48, "633 nm": 49, "650 nm": 48}, "permittivity_at_633_nm": {"ε1": 14, "ε2": 21}, "dip_in_reflectance": {"wavelength_nm": 450, "reflectance_percent": 43}, "interband_ε2": {"0.5 eV": 32, "0.75 eV": 23, "1 eV": 18, "1.25 eV": 14, "1.5 eV": 12, "2 eV": 21, "3 eV": 15, "5 eV": 11}, "colour_CIELAB": {"L*": 74, "a*": 1, "b*": 5, "C*": 5}, "sunlight_absorbed_by_an_opaque_piece_percent": 53, "daylight_through_a_10_nm_film_percent": 24, "width_of_hyperbolic_range_eV": 0.0, "absorption_of_a_small_sphere_in_water_um2_per_um3": {"400 to 700 nm": 10, "700 to 1350 nm": 5.5}, "mean_interband_ε2_from_800_to_2500_nm": 19}, "ground_state": {"method": "r²SCAN", "program": "dft", "energy_above_hull_meV_per_atom": 50, "magnetic_order": "none"}, "notes_on_the_results": {"notes": ["The free electrons' plasma energy is 3.66 eV (3.9 across c and 3.1 along c). The plasmon is given for light polarised across c, where the crystal conducts best. That polarisation's ε₁ first rises through zero at 0.89 eV, but with an ε₂ of 26 that is too damped to count as a plasmon. The lowest zero that is sharp, or has little loss, is the plasmon at 16.71 eV.", "Up to 8 eV, the mean ε₂ of the transitions between bands has local peaks of 33 at 0.5 eV, 21 at 2.0 eV and 21 at 3.8 eV. For light polarised across c, the ε₂ of the transitions between bands is already over 1 at 0.3 eV, the lowest energy that is looked at, so no onset is given. A clear window, in which it stays under 1 just above the plasmon, is looked for only where the plasmon lies under 5 eV.", "At 633 nm, depending on the polarisation, it reflects 51% across c and 45% along c, a contrast of 5 points by the unrounded values.", "Between 0.5 and 5 eV, a small sphere of it in water absorbs with its most prominent peak at 1.33 eV, where its cross-section for each volume is 6.2 μm² per μm³ and ε is 4.8 + 15i for the polarisation that absorbs most. By 5 eV that cross-section has risen further, to 42. The sphere's plasmon needs ε₁ near −3.5 and a small ε₂.", "From 4.04 eV to 5.54 eV, ε₁ is negative for one polarisation and positive for another. But to count as hyperbolic it has to be larger in size than ε₂ in both, and no such range is 0.05 eV wide. Within that stretch it comes nearest at 5.16 eV, where ε is −5.5 + 10i across c and 4.9 + 12i along c."]}, "run_times": {"this_property": ["r²SCAN single point with independent-particle optics (7 atoms, 500 k-points, 111 bands, k·p interpolation between the k-points): 57 s on 4 vCPUs (AMD EPYC)."]}}